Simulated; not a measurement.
{"formula": "Sr2GaSbS5", "space_group": "Cmc2_1", "property": "Raman spectrum", "method": {"name": "harmonic modes at Γ, from force constants, Born charges and Raman tensors by perturbation theory in r²SCAN, with Placzek's formula for a powder's areas at 532 nm and 300 K, off resonance", "program": "The DFT code, with our own scripts for the modes, their symmetries and their areas", "known_error": "In our tests on 40 insulators, half of 110 measured Raman lines were met within 1.4%, and nine in ten within 7%; none of those crystals had an imaginary mode at Γ."}, "notes": ["Strongest means of largest area. Widths aren't calculated, and a narrow line may stand taller.", "A mode whose frequency is imaginary or zero has no Raman strength.", "Only a few kinds of bond are examined in naming a mode's motion, so it may also stretch others.", "Polar modes are given at their transverse frequencies, with only the Raman area that is scattered within about 15 cm⁻¹ of those. Their longitudinal and oblique waves scatter at other frequencies, and are left out of the lines, the total and the shares.", "A negative frequency is an imaginary one.", "Stability away from Γ wasn't calculated.", "The values leave out spin–orbit coupling.", "The remaining notes are on the crystal's structure and ground state.", "The gap in r²SCAN is typically 20 to 30% too narrow, by our tests."], "caution": "Some of these results are doubtful; see the notes after them.", "structure": {"cell": {"a": 3.949, "b": 17.59, "c": 12.548}, "sites": [["Sr", "4a", 0, 0.1132, 0], ["Sr", "4a", 0, 0.1268, 0.3528], ["Ga", "4a", 0, 0.452, 0.2653], ["Sb", "4a", 0, 0.202, 0.6461], ["S", "4a", 0, 0.0153, 0.6749], ["S", "4a", 0, 0.2858, 0.0006], ["S", "4a", 0, 0.3249, 0.3078], ["S", "4a", 0, 0.3405, 0.6745], ["S", "4a", 0, 0.4917, 0.9253]], "relaxed_in": "r²SCAN", "starting_structure": "a calculated one from the Alexandria database"}, "values": {"lines_allowed_by_symmetry": 51, "strongest_line_cm-1": null, "strongest_line_percent_of_area": null, "strongest_line_efficiency_1e-9_per_cm_per_sr": null, "total_efficiency_1e-9_per_cm_per_sr": null, "lines": [{"frequency_cm-1": -42, "symmetry": "B1", "area_percent_of_strongest": null, "kinetic_energy_and_motion": "Sb 59%, S 36%"}, {"frequency_cm-1": -25, "symmetry": "A2", "area_percent_of_strongest": null, "kinetic_energy_and_motion": "Sb 89%"}, {"frequency_cm-1": 39, "symmetry": "A1", "area_percent_of_strongest": null, "kinetic_energy_and_motion": "S 49%, Sb 29%, Ga 19%"}, {"frequency_cm-1": 60, "symmetry": "A1", "area_percent_of_strongest": null, "kinetic_energy_and_motion": "Sr 75%, S 19%"}, {"frequency_cm-1": 64, "symmetry": "B2", "area_percent_of_strongest": null, "kinetic_energy_and_motion": "Sr 44%, Sb 39%, S 16%"}, {"frequency_cm-1": 70, "symmetry": "A2", "area_percent_of_strongest": null, "kinetic_energy_and_motion": "Sr 48%, Ga 28%, S 21%"}, {"frequency_cm-1": 77, "symmetry": "B2", "area_percent_of_strongest": null, "kinetic_energy_and_motion": "S 44%, Sr 31%, Ga 19%"}, {"frequency_cm-1": 79, "symmetry": "A2", "area_percent_of_strongest": null, "kinetic_energy_and_motion": "S 48%, Sr 30%, Ga 19%"}, {"frequency_cm-1": 80, "symmetry": "A1", "area_percent_of_strongest": null, "kinetic_energy_and_motion": "Sr 32%, Sb 25%, S 23%"}, {"frequency_cm-1": 83, "symmetry": "B2", "area_percent_of_strongest": null, "kinetic_energy_and_motion": "Sr 51%, S 24%, Sb 24%"}, {"frequency_cm-1": 84, "symmetry": "A2", "area_percent_of_strongest": null, "kinetic_energy_and_motion": "Sr 76%, S 19%"}, {"frequency_cm-1": 85, "symmetry": "B1", "area_percent_of_strongest": null, "kinetic_energy_and_motion": "Sr 45%, S 40%"}, {"frequency_cm-1": 86, "symmetry": "A1", "area_percent_of_strongest": null, "kinetic_energy_and_motion": "Sr 46%, S 37%"}, {"frequency_cm-1": 95, "symmetry": "B1", "area_percent_of_strongest": null, "kinetic_energy_and_motion": "Ga 56%, S 32%"}, {"frequency_cm-1": 96, "symmetry": "A1", "area_percent_of_strongest": null, "kinetic_energy_and_motion": "Sr 40%, Sb 31%, S 23%"}, {"frequency_cm-1": 98, "symmetry": "B2", "area_percent_of_strongest": null, "kinetic_energy_and_motion": "Sr 38%, Ga 34%, S 25%"}, {"frequency_cm-1": 101, "symmetry": "B1", "area_percent_of_strongest": null, "kinetic_energy_and_motion": "Sr 90%"}, {"frequency_cm-1": 109, "symmetry": "B2", "area_percent_of_strongest": null, "kinetic_energy_and_motion": "Sr 77%"}, {"frequency_cm-1": 114, "symmetry": "A2", "area_percent_of_strongest": null, "kinetic_energy_and_motion": "S 51%, Ga 26%, Sr 21%"}, {"frequency_cm-1": 116, "symmetry": "B2", "area_percent_of_strongest": null, "kinetic_energy_and_motion": "Ga 35%, S 26%, Sb 26%"}, {"frequency_cm-1": 119, "symmetry": "A1", "area_percent_of_strongest": null, "kinetic_energy_and_motion": "Sr 64%, S 24%"}, {"frequency_cm-1": 141, "symmetry": "A1", "area_percent_of_strongest": null, "kinetic_energy_and_motion": "Sr 54%, Sb 17%, Ga 16%"}, {"frequency_cm-1": 146, "symmetry": "B2", "area_percent_of_strongest": null, "kinetic_energy_and_motion": "Sr 67%, S 18%"}, {"frequency_cm-1": 157, "symmetry": "A1", "area_percent_of_strongest": null, "kinetic_energy_and_motion": "S 59%"}, {"frequency_cm-1": 160, "symmetry": "B2", "area_percent_of_strongest": null, "kinetic_energy_and_motion": "S 55%, Sr 18%, Ga 18%"}, {"frequency_cm-1": 180, "symmetry": "B2", "area_percent_of_strongest": null, "kinetic_energy_and_motion": "S 83%"}, {"frequency_cm-1": 182, "symmetry": "B1", "area_percent_of_strongest": null, "kinetic_energy_and_motion": "S 97%"}, {"frequency_cm-1": 183, "symmetry": "A1", "area_percent_of_strongest": null, "kinetic_energy_and_motion": "S 56%, Sb 24%, Sr 16%"}, {"frequency_cm-1": 186, "symmetry": "A2", "area_percent_of_strongest": null, "kinetic_energy_and_motion": "S 91%"}, {"frequency_cm-1": 186, "symmetry": "A1", "area_percent_of_strongest": null, "kinetic_energy_and_motion": "S 82%"}, {"frequency_cm-1": 187, "symmetry": "A2", "area_percent_of_strongest": null, "kinetic_energy_and_motion": "S 90%"}, {"frequency_cm-1": 193, "symmetry": "B1", "area_percent_of_strongest": null, "kinetic_energy_and_motion": "S 79%, Sr 19%"}, {"frequency_cm-1": 198, "symmetry": "B2", "area_percent_of_strongest": null, "kinetic_energy_and_motion": "S 95%"}, {"frequency_cm-1": 206, "symmetry": "A2", "area_percent_of_strongest": null, "kinetic_energy_and_motion": "S 94%"}, {"frequency_cm-1": 209, "symmetry": "B1", "area_percent_of_strongest": null, "kinetic_energy_and_motion": "S 99%"}, {"frequency_cm-1": 219, "symmetry": "A1", "area_percent_of_strongest": null, "kinetic_energy_and_motion": "S 85%"}, {"frequency_cm-1": 221, "symmetry": "B2", "area_percent_of_strongest": null, "kinetic_energy_and_motion": "S 88%"}, {"frequency_cm-1": 245, "symmetry": "A1", "area_percent_of_strongest": null, "kinetic_energy_and_motion": "S 95%"}, {"frequency_cm-1": 250, "symmetry": "A1", "area_percent_of_strongest": null, "kinetic_energy_and_motion": "S 94%"}, {"frequency_cm-1": 252, "symmetry": "B2", "area_percent_of_strongest": null, "kinetic_energy_and_motion": "S 81%"}, {"frequency_cm-1": 265, "symmetry": "B2", "area_percent_of_strongest": null, "kinetic_energy_and_motion": "S 89%"}, {"frequency_cm-1": 276, "symmetry": "B1", "area_percent_of_strongest": null, "kinetic_energy_and_motion": "S 77%, Ga 23%; stretches Ga–S"}, {"frequency_cm-1": 277, "symmetry": "A2", "area_percent_of_strongest": null, "kinetic_energy_and_motion": "S 78%, Ga 22%; stretches Ga–S"}, {"frequency_cm-1": 299, "symmetry": "A1", "area_percent_of_strongest": null, "kinetic_energy_and_motion": "S 84%"}, {"frequency_cm-1": 304, "symmetry": "B2", "area_percent_of_strongest": null, "kinetic_energy_and_motion": "S 91%"}, {"frequency_cm-1": 317, "symmetry": "A1", "area_percent_of_strongest": null, "kinetic_energy_and_motion": "S 85%"}, {"frequency_cm-1": 320, "symmetry": "B2", "area_percent_of_strongest": null, "kinetic_energy_and_motion": "S 85%"}, {"frequency_cm-1": 327, "symmetry": "B2", "area_percent_of_strongest": null, "kinetic_energy_and_motion": "S 70%, Ga 25%; stretches Ga–S"}, {"frequency_cm-1": 332, "symmetry": "A1", "area_percent_of_strongest": null, "kinetic_energy_and_motion": "S 69%, Ga 28%; stretches Ga–S"}, {"frequency_cm-1": 368, "symmetry": "A1", "area_percent_of_strongest": null, "kinetic_energy_and_motion": "S 73%, Ga 27%; stretches Ga–S"}, {"frequency_cm-1": 383, "symmetry": "B2", "area_percent_of_strongest": null, "kinetic_energy_and_motion": "S 70%, Ga 30%; stretches Ga–S"}], "optical_modes_by_where_symmetry_allows_them": {"Raman": "9A2", "Raman and infrared": "17A1 + 8B1 + 17B2"}, "mean_electronic_permittivity": 6.36}, "ground_state": {"method": "r²SCAN", "program": "dft", "energy_above_hull_meV_per_atom": 31, "magnetic_order": "none"}, "notes_on_the_results": {"notes": ["Its lines under 50 cm⁻¹ aren't counted among the strongest, in the shares or in the efficiencies. They lie close to the laser's own line, and their areas go nearly as the inverse square of an unsure frequency. As calculated, and in percent of the strongest line above 50 cm⁻¹, the area is 58 at 39 cm⁻¹.", "By the unsettled areas, the line of largest area above 50 cm⁻¹, at 317 cm⁻¹ and of symmetry A1, has an efficiency of 1408 × 10⁻⁹ per cm and steradian, and 26% of the area of all the transverse lines above 50 cm⁻¹. Together, they have 5353 × 10⁻⁹ per cm and steradian.", "No strongest line or area counts as a value, since the structure is unstable as calculated.", "In the vibration at 317 cm⁻¹, with the largest move of an atom taken as 0.1 Å, the first-order changes of length include −0.02 to +0.08 Å for Ga–S (2.24 to 2.35 Å long, and changing most at 2.30), +0.01 to +0.12 Å for Sb–S (2.46 to 2.87 Å long, and changing most at 2.46) and −0.06 to 0.00 Å for Sr–S (3.01 to 3.53 Å long, and changing most at 3.53).", "For the three strongest lines above 50 cm⁻¹ by the unsettled areas, the sites with at least 15% of the kinetic energy are: S4 (53%) and S3 (23%) in the A1 line at 317 cm⁻¹; S2 (56%) and S3 (26%) in the A1 line at 245 cm⁻¹; Ga (26%), S3 (25%), S2 (17%) and Sr2 (16%) in the A2 line at 114 cm⁻¹. An element's sites are numbered in the structure's order.", "With a least direct gap of only 1.86 eV in r²SCAN, the Raman strengths are rough, and in our test a gap of 1.2 eV gave ZnO the wrong strongest line. They grow fast as a gap narrows, so any error in the gap shows in them, and a laser of 2.33 eV that is near the real gap, or above it, gives other strengths, by resonance.", "An imaginary frequency means that in r²SCAN the crystal would distort along that vibration. Moving the atoms along the vibration at 42i cm⁻¹ would lower the space group to Cc."]}, "run_times": {"this_property": ["r²SCAN DFPT Γ-point phonons, permittivity and Born charges with their ground state (18 atoms, 40 k-points, further k-points of its own for the field's response): 2.4 min on 16 vCPUs (Intel Xeon).", "r²SCAN DFPT Raman tensors and χ⁽²⁾ with their ground state (18 atoms, 24 k-points, 162-point k-mesh for the density and further k-points of its own for the field's response): 8.4 min on 16 vCPUs (Intel Xeon).", "Together these used 2.9 vCPU-hours."]}}